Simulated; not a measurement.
{"formula": "PbTeO3", "space_group": "P4_1", "property": "point defect", "of": {"defect": "Ho on Pb's site"}, "method": {"name": "HSE06 supercell at one k-point, with the atoms held where r²SCAN left them after a search in PBEsol, and corrected for its size, with the 4f electrons of Ho held in the core, as many as Ho³⁺ has", "program": "VASP 6.6.1, with our DFT code for the band gap and the permittivities, and pydefect 0.10.1 for the correction", "known_error": "This sort of defect wasn't checked systematically, but donors' levels deeper than 0.1 eV were 0.3 eV from measured ones on average, and anion vacancies' 0.5 eV; any level at which the 4f shell of Ho gains or loses an electron is missing, and so is any charge that needs one."}, "notes": ["Charges from +1 to −1 were calculated, in a supercell of 80 atoms whose images lie 10.7 Å apart. There, at one mean-value k-point, away from Γ, VASP relaxed twelve defect structures with PBEsol, and then, with r²SCAN, the best at each charge that the defect held. A relaxation stops, often at its first step in the second functional, once it is predicted to gain under 4 meV more in the first or 8 meV in the second, and that gain is counted. One that runs out of steps may have up to 50 meV left. The size correction (after Kumagai and Oba) uses a static permittivity of 22 to 28 by axis.", "The 4f electrons of Ho are held in the core, so any band edge, level or trapping that they would bring is left out.", "This Ho has its usual valence at a charge of +1, so at −1 the last electrons may be trapped on the host's atoms beside it. Only the nearest neighbours are listed, so longer bonds may be left out.", "In such a compound of Pb, HSE06's gap may be too wide as well as too narrow, and the levels' depths err with it.", "The remaining notes are on the crystal's structure and ground state.", "The gap in r²SCAN is typically 20 to 30% too narrow, by our tests.", "With spin–orbit coupling a gap in r²SCAN is usually too narrow, so it needn't be nearer the real one than the gap without."], "caution": "Some of these results are doubtful; see the notes after them.", "values": {"host_band_gap_eV": 3.82, "stable_charges": null, "transition_levels": [{"charges": "+1/-1", "above_valence_band_eV": null, "below_conduction_band_eV": null}]}, "structure": {"cell": {"a": 5.363, "c": 11.998}, "sites": [["Pb", "4a", 0.2442, 0.2441, 0], ["Te", "4a", 0.2497, 0.2562, 0.4913], ["O", "4a", 0.018, 0.6143, 0.3387], ["O", "4a", 0.0634, 0.8801, 0.9521], ["O", "4a", 0.1215, 0.4773, 0.5976]], "relaxed_in": "r²SCAN", "starting_structure": "a calculated one from the Materials Project"}, "ground_state": {"method": "r²SCAN", "program": "our DFT code", "energy_above_hull_meV_per_atom": 0, "magnetic_order": "none"}, "notes_on_the_results": {"notes": ["VASP then ran HSE06 on three of the defect's structures and on the perfect cell, with the atoms held. Those are the states that were stable in r²SCAN or might become so, and the hybrid hasn't tested any other charge. The valence-band top is the perfect cell's highest level, moved by r²SCAN's step from its k-point to the true top, and the gap of 3.8 eV is HSE06's by our DFT code. These values leave out spin–orbit coupling, which narrows the ground state's gap by 0.19 eV.", "As the Fermi level rises through the gap, the defect's charge seems to go from +1 to −1. (+1/−1) isn't settled: at a charge of 0, the study in r²SCAN, with self-interaction taken out, traps its electron, and the hybrid binds it less than that study does, and by under 0.6 eV if at all, on a structure from that study. Whatever that state's energy, the charges +1 and −1 cross 3.30 eV above the valence-band top and 0.52 eV below the conduction-band bottom, so the donor level is at least that deep. The charge of −1 may not be stable at all, since the state at a charge of 0 may lie lower.", "Counting from the valence-band top, the study from r²SCAN's energies, in the same gap, has (+1/0) at 3.21 eV; (0/−1) at 3.31 eV. That study's energy at a charge of 0 isn't plain r²SCAN's, whose self-interaction tends to spread a carrier. The trapped electron's energy is taken from its orbital, as calculated in the same structure without that carrier.", "At a charge of +1, it has 6 O at 2.10 to 2.46 Å, where Pb had 6 O at 2.25 to 2.73 Å, and lies 0.3 Å off the site. At a charge of −1, it has 6 O at 2.09 to 2.45 Å, where Pb had 6 O at 2.25 to 2.73 Å, and lies 0.4 Å off the site, and one O atom has moved 1.1 Å towards the defect's site.", "With self-interaction taken out, the study in r²SCAN traps an electron 0.61 eV from the conduction-band bottom, at a charge of 0. Methods can differ by half an eV or more on such a carrier, even on one structure.", "These further numbers aren't settled. A state at a charge of 0 isn't counted, since a carrier is bound less than in r²SCAN with its self-interaction taken out. If it is counted, then by HSE06's own states, at +1, 0 and −1, the metastable (+1/0) lies 0.10 eV below the conduction-band bottom."]}, "run_times": {"this_property": ["Our DFT code, r²SCAN single point (20 atoms, 36 k-points): 16 s on 4 vCPUs (Intel Xeon 6975P-C).", "Our DFT code, HSE06 single point with band energies (20 atoms, 16 k-points, bands at 3 k-points): 86 s on 16 vCPUs (Intel Xeon).", "Our DFT code, r²SCAN single point with band energies (20 atoms, 64 k-points, bands at 4 k-points): 12 s on 4 vCPUs (AMD EPYC 9R45).", "Our DFT code, r²SCAN DFPT Γ-point phonons, permittivity and Born charges with their ground state (20 atoms, 36 k-points, further k-points of its own for the field's response): 4.5 min on 4 vCPUs (Intel Xeon Platinum 8375C).", "pydefect, finite-size charge corrections, 20 runs: 2 to 5 s each on 4 vCPUs (AMD EPYC), summing to 58 s.", "Its runs, timed or not, include those on the perfect crystal, and the semilocal search for the defect's structures."]}}